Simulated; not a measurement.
{"formula": "PdAs2", "space_group": "C2/c", "property": "electric field gradients and quadrupole couplings", "method": {"name": "r²SCAN", "program": "dft", "known_error": "In our tests on 74 crystals, 83 quadrupole couplings of various elements lay typically 10% from the measured ones, and within 25% four times in five, though small ones can be far off."}, "notes": ["The gradients are for atoms at rest. Vzz is the tensor's principal value of largest size. A coupling is the size of eQVzz/h, for the isotope's tabulated quadrupole moment Q (Stone, IAEA, INDC(NDS)-0833, 2021)."], "caution": "The crystal's structure or ground state is in some doubt; see the notes after the results.", "structure": {"cell": {"a": 7.159, "b": 6.207, "c": 6.223, "beta": 120.17}, "sites": [["Pd", "4c", 0.25, 0.25, 0], ["As", "8f", 0.1958, 0.1154, 0.3337]], "relaxed_in": "r²SCAN", "starting_structure": "a calculated one from the Alexandria database"}, "values": {"sites": {"Pd": {"Vzz_1e21_V_per_m2": null}, "As": {"Vzz_1e21_V_per_m2": -15.0, "asymmetry": 0.5, "Vzz_axis": "at 25° to its shortest bond (to Pd)", "isotope": "75As", "quadrupole_coupling_size_MHz": 113, "highest_NQR_line_MHz": 58.6}}}, "ground_state": {"method": "r²SCAN", "program": "dft", "energy_above_hull_meV_per_atom": 14, "magnetic_order": "none"}, "notes_on_the_results": {"notes": ["In 10²¹ V/m², Vzz comes out as −0.97 (asymmetry 0.69) at Pd. That isn't given as a value, since it's what is left of large parts that cancel, on which our codes have disagreed.", "By Löwdin's projections, As's p orbital along the axis of Vzz holds 1.30 electrons, and the two across it 1.03 each on average. These counts move charge from anions to cations, so they compare only between sites with like neighbours, and to about 0.03 electron. In our tests such counts followed large changes of a gradient, but not always those of about 10%.", "The remaining notes are on the crystal's structure and ground state.", "The crystal lies 14 meV per atom above another structure of this formula, a measured one (COD 9012346) in space group Pa-3.", "At its size, the gap in r²SCAN is typically 20 to 40% too narrow, by our tests, and can be under half the real one."]}, "run_times": {"this_property": ["r²SCAN single point with electric field gradients (6 atoms, 324 k-points): 14 s on 4 vCPUs (AMD EPYC).", "r²SCAN single point (6 atoms, 324 k-points): 18 s on 4 vCPUs (AMD EPYC).", "Together these used 2.1 vCPU-minutes."]}}